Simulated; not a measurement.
{"formula": "Mg3V2Al18", "space_group": "Fd-3m", "property": "Raman spectrum", "method": {"name": "harmonic modes at Γ, from force constants by perturbation theory in r²SCAN", "program": "The DFT code, with our own scripts for the modes and their symmetries", "known_error": "In our tests on 8 metals, half of 23 measured Raman lines were met within 2.1%, but three were 13 to 15% off."}, "notes": ["The lines' areas aren't calculated.", "The k-points can move a metal's low modes far: in our tests a denser mesh raised one by half in one metal, and made a large imaginary one real in another."], "caution": "Some of these results are doubtful; see the notes after them.", "values": {"lines_allowed_by_symmetry": 16, "strongest_line_cm-1": null, "strongest_line_percent_of_area": null, "strongest_line_efficiency_1e-9_per_cm_per_sr": null, "total_efficiency_1e-9_per_cm_per_sr": null, "lines": [{"frequency_cm-1": 141, "symmetry": "T2g", "kinetic_energy_and_motion": "Mg 76%, Al 24%"}, {"frequency_cm-1": 151, "symmetry": "Eg", "kinetic_energy_and_motion": "Al 100%"}, {"frequency_cm-1": 162, "symmetry": "T2g", "kinetic_energy_and_motion": "Al 87%"}, {"frequency_cm-1": 190, "symmetry": "T2g", "kinetic_energy_and_motion": "Al 94%"}, {"frequency_cm-1": 208, "symmetry": "Eg", "kinetic_energy_and_motion": "Al 100%"}, {"frequency_cm-1": 215, "symmetry": "T2g", "kinetic_energy_and_motion": "Al 97%"}, {"frequency_cm-1": 245, "symmetry": "T2g", "kinetic_energy_and_motion": "Al 99%"}, {"frequency_cm-1": 259, "symmetry": "A1g", "kinetic_energy_and_motion": "Al 100%"}, {"frequency_cm-1": 271, "symmetry": "Eg", "kinetic_energy_and_motion": "Al 100%"}, {"frequency_cm-1": 297, "symmetry": "T2g", "kinetic_energy_and_motion": "Al 100%"}, {"frequency_cm-1": 298, "symmetry": "A1g", "kinetic_energy_and_motion": "Al 100%"}, {"frequency_cm-1": 309, "symmetry": "T2g", "kinetic_energy_and_motion": "Al 100%"}, {"frequency_cm-1": 326, "symmetry": "Eg", "kinetic_energy_and_motion": "Al 100%"}, {"frequency_cm-1": 331, "symmetry": "T2g", "kinetic_energy_and_motion": "Al 100%"}, {"frequency_cm-1": 383, "symmetry": "A1g", "kinetic_energy_and_motion": "Al 100%"}, {"frequency_cm-1": 402, "symmetry": "T2g", "kinetic_energy_and_motion": "Al 100%"}], "optical_modes_by_where_symmetry_allows_them": {"Raman": "3A1g + 4Eg + 9T2g", "infrared": "12T1u", "neither Raman nor infrared": "A1u + A2g + 5A2u + 6Eu + 6T1g + 8T2u"}}, "structure": {"origin_choice": 2, "cell": {"a": 14.478}, "sites": [["Mg", "8a", 0.125, 0.125, 0.125], ["Mg", "16c", 0, 0, 0], ["V", "16d", 0.5, 0.5, 0.5], ["Al", "48f", 0.4856, 0.125, 0.125], ["Al", "96g", 0.0584, 0.0584, 0.3257]], "relaxed_in": "r²SCAN", "starting_structure": "a calculated one from the Materials Project"}, "ground_state": {"method": "r²SCAN", "program": "dft", "energy_above_hull_meV_per_atom": 0, "magnetic_order": "none"}, "notes_on_the_results": {"notes": ["In r²SCAN the crystal has no gap, so any laser would be in resonance.", "A separate calculation of its harmonic spectrum, by frozen waves, found no imaginary mode at its own wavevectors."]}, "run_times": {"this_property": ["r²SCAN DFPT Γ-point phonons with their ground state (46 atoms, 5×5×5 k-mesh): 56 min on 16 vCPUs (AMD EPYC)."]}}